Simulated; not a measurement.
{"property": "formation energy and charge levels of a defect in a 2D semiconductor or insulator", "host": "monolayer MoS₂ (2H)", "formula": "MoS2", "defect": "Hf on a site of Mo beside a vacancy on a site of S", "symbol": "Hf_Mo–v_S", "series": ["Atoms on a site of Mo, beside a vacancy on a site of S, in monolayer MoS₂, with what is put in changing", "Monolayers with Hf on the site of a cation beside a vacancy on the site of an anion, with the host changing"], "method": "Plane-wave PAW DFT in our DFT code, on a free-standing monolayer that repeats only in its plane, with no symmetry and no vibrations. r²SCAN+rVV10 made 69 rough relaxations in a cell of 48 sites at one k-point, from different sites, remade bonds, random moves and net spins, and from the lowest neutral shapes among 120 relaxations in the learned potential PET-MAD and in another. r²SCAN+rVV10 relaxed the lowest few at each charge in the main cell of 108 sites at Γ, and HSE06, which has no dispersion here, relaxed the lowest few of those, and each charge's shape at the next. r²SCAN+rVV10 also tried HSE06's lowest. rev-vdW-DF2 relaxed only r²SCAN+rVV10's lowest, or failing that HSE06's. Each of these three functionals has its own lattice, which is held. Forces were brought under 0.025 eV/Å. The charges from −2 to +2 were tried. The screened hybrid is a single point on HSE06's structure. It is r²SCAN with a share of exact exchange that follows the sheet's calculated screening, from 6% at short range to 100% at long range. Spin–orbit coupling is only in the values that name it, which are single points with any moment along the normal. Each listed charge's lowest state in the main cell was tested by our DFT code's search for lower electronic states. A charged cell is corrected to a lone defect by our own form of the dielectric-slab correction (after Komsa and others, Phys. Rev. X 4, 031044), with r²SCAN+rVV10's static polarisabilities and the far atoms' potentials.", "lab_check_and_known_error": "This kind missed its lab check for levels, sites and ionisation energies, and passed it for the type of doping. The levels were measured by tunnelling in Mo and W dichalcogenides on substrates, while these sheets are free, and are themselves uncertain by 0.1 to 0.35 eV. With spin–orbit shifts added, HSE06's one-electron levels missed 21 measured depths by 0.30 eV on average (14% of the gap, against a mark of 10%), mostly by being shallower, and ordered 87% of clearly different pairs rightly. Its charge transition levels missed 12 by 0.29 eV (15%), the screened hybrid's by 0.27 (14%), and both ordered only 55% rightly. HSE06 had the measured type of doping in 24 of 26 cases, and the site, shape or spin in 10 of 14, some of them measured on thicker crystals, and two hosts' ionisation energies missed by 3% on average. Before doubtful measurements were set aside those were 25 of 29, 10 of 15 and, for three hosts, 6%. No formation energy was checked against a measurement. In r²SCAN+rVV10, and mostly in Mo and W dichalcogenides, a cell about twice as large moved formation energies and levels by 0.02 eV on average (under 1% of the mean energy or gap), though a shallow carrier's can move by 0.2. In that functional VASP repeated 49 formation energies to 0.02 eV on average (0.7% of their mean size), and 99 levels to under 0.01 eV (0.3% of the gap). In 59 cases from across this kind, a search with three times the starts found an HSE06 state that was over 0.1 eV lower (4% of a typical gap) at 10 of 195 charges, by up to 0.85 eV, though at none in a Mo or W dichalcogenide.", "definitions": "A defect counts as named while its guests stay near their sites and no other atom leaves its own by most of a bond. Other defects of the same atoms, such as swaps, weren't searched in full. Charge transition levels are thermodynamic, between the lowest shapes and spins found at each charge, and include the weakly screened energy of charging a sheet in vacuum. Of the band gaps, only the screened hybrid's and G₀W₀'s have that energy too, so a level just beyond another method's edge (a negative depth) can be inside a free sheet's gap. The screened hybrid's depths can be a few tenths of an eV too large, as its gap is mostly wider than G₀W₀'s and lacks spin–orbit coupling. A substrate or a dielectric would narrow the gap, and make donors and acceptors shallower. A carrier spreads over the cell if its mean weight on the outer half of the atoms is over 60% of that on all. A charge that is only such a carrier isn't counted, and a method that doesn't hold a charge has no value for its levels. A defect that is positive at mid-gap acts as a donor, and one that is negative as an acceptor, while a neutral one may still be a deep trap. There two charges are given where a level lies within 0.1 eV, and a neutral defect's spread carrier counts as given up. The screening length is 2π times the in-plane polarisability. One-electron levels are Kohn–Sham eigenvalues above that method's valence band, aligned by the far atoms with no charge correction. They're among the ten bands on either side of the last filled one, less those that spread over the cell. Without spin or spin–orbit coupling each holds two electrons. HSE06's solid reservoirs have r²SCAN+rVV10's cells, which are scaled to its own minimum unless they hold layers, chains or molecules. In a limit that is rich in one of the host's elements, the monolayer sets the other's, and no further compound is considered. A method in which the monolayer is unstable against its elements has no such limits. Heights count from the bent sheet, and nearest atoms are in Å from the defect's middle, with z along the normal. Moments are Hirshfeld's. A small v is a vacancy.", "notes": ["Hf_Mo–v_S(+1) has another spin within 0.05 eV in HSE06, so its spin is undecided.", "Hf_Mo–v_S(+1) has opposed moments in HSE06, which favours them, so it may be a broken-symmetry stand-in for the true spin state. Its largest moment is 0.8 μB there, and 0.5 in r²SCAN+rVV10.", "Hf_Mo–v_S(0) has another spin within 0.05 eV in HSE06, so its spin is undecided.", "In HSE06 the level to the charge +2 lies well inside the valence band, and isn't listed."], "host_values": {"lattice_constants_Å": {"HSE06": [3.15], "r²SCAN+rVV10": [3.172], "rev-vdW-DF2": [3.17]}, "bonds_in_HSE06_Å": {"Mo–S": [2.39]}, "band_gap_eV": {"HSE06": 2.22, "screened hybrid": 2.75, "r²SCAN+rVV10": 1.77, "rev-vdW-DF2": 1.73, "r²SCAN+rVV10 with spin–orbit coupling": 1.73, "G₀W₀ from r²SCAN, on HSE06's structure": 2.49}, "valence_band_from_the_vacuum_eV": {"HSE06": -6.38, "screened hybrid": -6.66, "r²SCAN+rVV10": -6.16, "rev-vdW-DF2": -6.16, "r²SCAN+rVV10 with spin–orbit coupling": -6.12}, "static_screening_length_in_r²SCAN+rVV10_Å": 42.2, "formation_energy_eV_per_formula_unit": {"HSE06": -2.92, "r²SCAN+rVV10": -2.78, "rev-vdW-DF2": -2.68}}, "formation_energy_when_neutral_eV": {"from hcp Hf, bcc Mo and α-S": {"HSE06": 2.45, "r²SCAN+rVV10": 2.33, "rev-vdW-DF2": 2.5}, "on the two limits": "They are lower bounds, since a guest's own compounds with the host's elements may form first, which can raise them by several eV.", "Mo-rich, with Hf from hcp Hf": {"HSE06": 0.99, "r²SCAN+rVV10": 0.94, "rev-vdW-DF2": 1.16}, "S-rich, with Hf from hcp Hf": {"HSE06": -0.47, "r²SCAN+rVV10": -0.45, "rev-vdW-DF2": -0.17}}, "energy_to_part_it_into_its_two_neutral_defects_eV": {"HSE06": 0.39, "r²SCAN+rVV10": 0.27, "rev-vdW-DF2": 0.2}, "charge_with_the_Fermi_level_at_mid_gap": {"HSE06": "-1", "screened hybrid": "-1", "r²SCAN+rVV10": "-1", "rev-vdW-DF2": "-1"}, "charges_stable_within_the_gap": {"HSE06": [0, -1, -2], "screened hybrid": [1, 0, -1, -2]}, "charge_transition_levels": [{"transition": "(+1/0)", "from_the_vacuum_eV": {"HSE06": -6.43, "screened hybrid": -6.43, "r²SCAN+rVV10": -6.37, "rev-vdW-DF2": -6.37, "r²SCAN+rVV10 with spin–orbit coupling": -6.36}, "above_the_valence_band_eV": {"HSE06": -0.05, "screened hybrid": 0.23, "r²SCAN+rVV10": -0.21, "rev-vdW-DF2": -0.21, "r²SCAN+rVV10 with spin–orbit coupling": -0.23}, "below_the_conduction_band_eV": {"HSE06": 2.28, "screened hybrid": 2.52, "r²SCAN+rVV10": 1.97, "rev-vdW-DF2": 1.94, "r²SCAN+rVV10 with spin–orbit coupling": 1.96}}, {"transition": "(0/-1)", "from_the_vacuum_eV": {"HSE06": -5.47, "screened hybrid": -5.46, "r²SCAN+rVV10": -5.43, "rev-vdW-DF2": -5.51, "r²SCAN+rVV10 with spin–orbit coupling": -5.43}, "above_the_valence_band_eV": {"HSE06": 0.91, "screened hybrid": 1.19, "r²SCAN+rVV10": 0.73, "rev-vdW-DF2": 0.65, "r²SCAN+rVV10 with spin–orbit coupling": 0.7}, "below_the_conduction_band_eV": {"HSE06": 1.31, "screened hybrid": 1.56, "r²SCAN+rVV10": 1.04, "rev-vdW-DF2": 1.08, "r²SCAN+rVV10 with spin–orbit coupling": 1.03}}, {"transition": "(-1/-2)", "from_the_vacuum_eV": {"HSE06": -4.46, "screened hybrid": -4.48, "r²SCAN+rVV10": -4.45, "rev-vdW-DF2": -4.53, "r²SCAN+rVV10 with spin–orbit coupling": -4.45}, "above_the_valence_band_eV": {"HSE06": 1.92, "screened hybrid": 2.18, "r²SCAN+rVV10": 1.71, "rev-vdW-DF2": 1.63, "r²SCAN+rVV10 with spin–orbit coupling": 1.67}, "below_the_conduction_band_eV": {"HSE06": 0.3, "screened hybrid": 0.57, "r²SCAN+rVV10": 0.06, "rev-vdW-DF2": 0.1, "r²SCAN+rVV10 with spin–orbit coupling": 0.05}}], "agreement_of_the_methods": "HSE06, r²SCAN+rVV10 and rev-vdW-DF2 agree on the sign of the formation energy from the elements, and span 0.17 eV, or 7% of the largest. HSE06, screened hybrid, r²SCAN+rVV10 and rev-vdW-DF2 agree on its charge at mid-gap. From the vacuum, the 4 functionals' (+1/0) levels span 0.06 eV, or 3% of HSE06's gap. From the vacuum, the 4 functionals' (0/-1) levels span 0.08 eV, or 4% of HSE06's gap. From the vacuum, the 4 functionals' (-1/-2) levels span 0.08 eV, or 4% of HSE06's gap.", "states": [{"charge": 1, "method": "HSE06", "net_spin_μB": 1, "structure": "One Hf lies 0.09 Å along the normal from a site of Mo, with 5 S at 2.44 (×2), 2.48 (×2) and 2.51 Å and 6 Mo at 3.15, 3.20, 3.22, 3.25 (×2) and 3.27 Å. A site of S is empty, and around it Mo–Mo is 3.22 Å, against 3.15 Å in the perfect sheet. The two sites are 2.39 Å apart.", "largest_moments_μB": ["Mo 0.76", "Mo -0.36", "Mo -0.27", "Mo 0.27", "Mo 0.20", "Hf 0.12", "S 0.11"], "Bader_charges_e": ["Hf +1.95"], "one_electron_levels_in_the_gap_eV": {"HSE06": ["0.66: up, empty, 56% on Mo, 34% on S, 10% on Hf", "1.36: up, empty, 68% on Mo, 28% on S", "1.98: up, empty, 58% on Mo, 35% on S, 7% on Hf", "0.61: down, empty, 60% on Mo, 32% on S, 8% on Hf", "0.94: down, empty, 55% on Mo, 33% on S, 12% on Hf", "1.92: down, empty, 72% on Mo, 26% on S", "2.20: down, empty, 71% on Mo, 27% on S"], "r²SCAN+rVV10 with spin–orbit coupling": ["0.16: empty", "0.23: empty", "0.46: empty", "0.96: empty", "1.35: empty", "1.63: empty"]}, "charge_correction_eV": 0.75, "nearest_atoms": ["Hf 0.02 -0.90 -0.15", "S -1.66 -1.82 1.48", "S 1.61 -1.84 1.51", "S -0.02 1.04 -1.63", "S 1.65 -1.92 -1.65", "S -1.69 -1.90 -1.64", "Mo 1.59 1.88 -0.11", "Mo -1.62 1.93 -0.15", "S -3.09 0.91 1.45", "S 3.08 0.92 1.48", "S -1.56 3.61 1.49", "S 1.54 3.61 1.49", "Mo 3.16 -0.89 -0.06", "Mo -3.23 -0.93 -0.07", "Mo 1.63 -3.69 -0.03", "Mo -1.66 -3.69 -0.03"], "next_states_found": [{"higher_by_eV": {"HSE06": 0.03}, "net_spin_μB": 3, "structure": "One Hf lies 0.09 Å along the normal and 0.05 Å sideways from a site of Mo, with 5 S at 2.45 (×2) and 2.48 (×3) Å and 6 Mo at 3.15 (×2), 3.21 (×2) and 3.31 (×2) Å. A site of S is empty, and around it Mo–Mo is 3.20 Å, against 3.15 Å in the perfect sheet. The two sites are 2.39 Å apart."}]}, {"charge": 0, "method": "HSE06", "net_spin_μB": 2, "structure": "One Hf lies 0.06 Å along the normal from a site of Mo, with 5 S at 2.44, 2.47 (×2) and 2.49 (×2) Å and 6 Mo at 3.19 (×4) and 3.25 (×2) Å. A site of S is empty, and around it Mo–Mo is 3.21 Å, against 3.15 Å in the perfect sheet. The two sites are 2.39 Å apart.", "largest_moments_μB": ["Mo 0.37", "Mo 0.37", "Mo 0.33", "Mo 0.33", "Hf 0.25", "S 0.11"], "Bader_charges_e": ["Hf +1.92"], "one_electron_levels_in_the_gap_eV": {"HSE06": ["0.05: up, filled, 53% on Mo, 39% on S, 8% on Hf", "1.56: up, empty, 69% on Mo, 28% on S", "0.84: down, empty, 57% on Mo, 34% on S, 9% on Hf", "1.08: down, empty, 56% on Mo, 32% on S, 12% on Hf", "2.07: down, empty, 72% on Mo, 26% on S"], "r²SCAN+rVV10 with spin–orbit coupling": ["0.09 (×2): filled", "0.38: empty", "0.57: empty", "1.08: empty", "1.46: empty"]}, "nearest_atoms": ["Hf 0.00 -0.89 -0.11", "S 1.63 -1.84 1.51", "S -1.63 -1.84 1.51", "S 0.00 1.00 -1.65", "S 1.66 -1.91 -1.63", "S -1.66 -1.91 -1.63", "Mo -1.60 1.86 -0.13", "Mo 1.60 1.86 -0.13", "S 3.09 0.91 1.48", "S -3.09 0.91 1.48", "S -1.55 3.59 1.49", "S 1.55 3.59 1.49", "Mo 3.18 -0.90 -0.06", "Mo -3.18 -0.90 -0.06", "Mo 1.65 -3.69 -0.02", "Mo -1.65 -3.69 -0.02"], "next_states_found": [{"higher_by_eV": {"HSE06": 0.02}, "net_spin_μB": 0, "structure": "One Hf lies 0.07 Å along the normal from a site of Mo, with 5 S at 2.43, 2.47 (×2) and 2.49 (×2) Å and 6 Mo at 3.18 (×4) and 3.25 (×2) Å. A site of S is empty, and around it Mo–Mo is 3.21 Å, against 3.15 Å in the perfect sheet. The two sites are 2.39 Å apart. Its moments are opposed (a broken-symmetry state), so this isn't a true gap between multiplets."}, {"higher_by_eV": {"HSE06": 0.12}, "net_spin_μB": 0, "structure": "One Hf lies 0.14 Å along the normal and 0.16 Å sideways from a site of Mo, with 5 S at 2.39, 2.44 (×2) and 2.47 (×2) Å and 6 Mo at 3.08 (×2), 3.20 (×2) and 3.41 (×2) Å. A site of S is empty, and around it Mo–Mo is 3.30 Å, against 3.15 Å in the perfect sheet. The two sites are 2.39 Å apart."}]}, {"charge": -1, "method": "HSE06", "net_spin_μB": 1, "structure": "One Hf lies 0.07 Å along the normal from a site of Mo, with 5 S at 2.46 (×3) and 2.48 (×2) Å and 6 Mo at 3.17 (×4) and 3.23 (×2) Å. A site of S is empty, and around it Mo–Mo is 3.18 Å, against 3.15 Å in the perfect sheet. The two sites are 2.39 Å apart.", "largest_moments_μB": ["Mo 0.31", "Mo 0.31", "Hf 0.16", "S 0.12"], "Bader_charges_e": ["Hf +1.92"], "one_electron_levels_in_the_gap_eV": {"HSE06": ["0.18: up, filled, 66% on Mo, 29% on S, 5% on Hf", "0.30: up, filled, 53% on Mo, 37% on S, 10% on Hf", "1.72: up, empty, 70% on Mo, 28% on S", "0.23: down, filled, 65% on Mo, 30% on S, 6% on Hf", "0.33: down, filled, 56% on Mo, 36% on S, 8% on Hf", "1.20: down, empty, 57% on Mo, 33% on S, 11% on Hf", "2.12: down, empty, 74% on Mo, 24% on S"], "r²SCAN+rVV10 with spin–orbit coupling": ["0.02: filled", "0.05: filled", "0.15: filled", "0.20: filled", "0.31 (×2): filled", "0.68: empty", "1.29: empty", "1.55: empty"]}, "charge_correction_eV": 0.75, "nearest_atoms": ["Hf 0.00 -0.92 -0.12", "S 1.62 -1.80 1.53", "S -1.62 -1.80 1.52", "S 0.00 1.01 -1.64", "S 1.66 -1.88 -1.66", "S -1.66 -1.88 -1.66", "Mo -1.59 1.89 -0.13", "Mo 1.59 1.89 -0.13", "S 3.08 0.93 1.47", "S -3.08 0.93 1.47", "S 1.54 3.61 1.48", "S -1.54 3.61 1.48", "Mo 1.60 -3.66 -0.03", "Mo -1.60 -3.66 -0.03", "Mo -3.18 -0.88 -0.07", "Mo 3.18 -0.88 -0.07"]}, {"charge": -2, "method": "HSE06", "net_spin_μB": 0, "structure": "One Hf lies 0.06 Å sideways from a site of Mo, with 5 S at 2.48 Å and 6 Mo at 3.10 (×2), 3.17 (×2) and 3.24 (×2) Å. A site of S is empty, and around it Mo–Mo is 3.05 Å, against 3.15 Å in the perfect sheet. The two sites are 2.39 Å apart.", "Bader_charges_e": ["Hf +1.90"], "one_electron_levels_in_the_gap_eV": {"HSE06": ["0.22: filled, 67% on Mo, 29% on S", "0.34: filled, 63% on Mo, 30% on S, 8% on Hf", "0.44: filled, 62% on Mo, 31% on S, 7% on Hf", "0.51: filled, 49% on Mo, 38% on S, 13% on Hf"], "r²SCAN+rVV10 with spin–orbit coupling": ["0.18 (×2): filled", "0.31 (×2): filled", "0.41 (×2): filled", "0.52 (×2): filled"]}, "charge_correction_eV": 3.07, "nearest_atoms": ["Hf 0.00 -0.88 -0.10", "S 1.61 -1.84 1.53", "S -1.61 -1.84 1.53", "Mo 1.53 1.82 -0.15", "Mo -1.53 1.82 -0.15", "S -1.64 -1.91 -1.65", "S 1.64 -1.91 -1.65", "S 0.00 0.96 -1.76", "S 3.03 0.89 1.46", "S -3.03 0.89 1.45", "S -1.51 3.55 1.47", "S 1.51 3.55 1.47", "Mo 3.17 -0.92 -0.06", "Mo -3.17 -0.92 -0.06", "Mo 1.60 -3.69 -0.02", "Mo -1.60 -3.69 -0.02"]}], "run_times": ["r²SCAN+rVV10 single point in our DFT code (48 atoms): 16 s on 4 vCPUs (AMD EPYC).", "r²SCAN+rVV10 rough relaxations of the search, up to eight in turn, in our DFT code, 18 runs (47 atoms): 38 to 2,482 s each on 4 vCPUs (AMD EPYC, Intel Xeon).", "relaxations with a learned potential, and not DFT (47 atoms): 11 s on one shared H100.", "relaxations with the learned potential PET-MAD, and not DFT (47 atoms): 81 s on 16 vCPUs (AMD EPYC).", "r²SCAN+rVV10 single point in our DFT code, 7 runs (107 to 108 atoms): 25 to 143 s each on 16 vCPUs (AMD EPYC, Intel Xeon).", "r²SCAN+rVV10 relaxation in our DFT code, 14 runs (107 atoms): 35 to 319 s each on 16 vCPUs (AMD EPYC, Intel Xeon).", "HSE06 single point in our DFT code (108 atoms): 13 s on one H200.", "HSE06 relaxation in our DFT code, 6 runs (107 atoms): 134 to 574 s each on 16 vCPUs (AMD EPYC, Intel Xeon).", "HSE06 relaxation in our DFT code, 2 runs (107 atoms): 12 to 20 s each on one H200.", "HSE06 relaxation in our DFT code, 2 runs (107 atoms): 13 to 18 s each on one H100.", "HSE06 search for a lower electronic state in our DFT code, 2 runs (107 atoms): 33 to 205 s each on one H100.", "r²SCAN+rVV10 search for a lower electronic state in our DFT code, 6 runs (107 atoms): 258 to 526 s each on 16 vCPUs (AMD EPYC, Intel Xeon).", "screened hybrid single point in our DFT code (108 atoms): 22 s on one H200.", "screened hybrid single point with a search for a lower electronic state in our DFT code (107 atoms): 78 s on one H100.", "rev-vdW-DF2 single point in our DFT code (108 atoms): 21 s on 16 vCPUs (AMD EPYC).", "rev-vdW-DF2 relaxation with a search for a lower electronic state in our DFT code, 5 runs (107 atoms): 41 to 436 s each on 16 vCPUs (AMD EPYC, Intel Xeon).", "r²SCAN+rVV10 spin–orbit single point in our DFT code (108 atoms): 10 s on one H200.", "r²SCAN+rVV10 spin–orbit single point with a search for a lower electronic state in our DFT code (107 atoms): 41 s on one H100.", "HSE06 search for a lower electronic state in our DFT code, 4 runs (107 atoms): 29 to 44 s each on one H200.", "screened hybrid single point with a search for a lower electronic state in our DFT code, 4 runs (107 atoms): 30 to 80 s each on one H200.", "r²SCAN+rVV10 spin–orbit single point with a search for a lower electronic state in our DFT code, 4 runs (107 atoms): 14 to 32 s each on one H200."]}